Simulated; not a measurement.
{"formula": "ZrMo2", "space_group": "Fd-3m", "property": "an error bar on a formation energy", "method": {"name": "BEEF-vdW's ensemble, starting from the crystal as relaxed in r²SCAN", "program": "VASP 6.6.1", "settings": {"compare": "elements"}, "run_in": "BEEF-vdW", "as_run": ["Energies in BEEF-vdW, by VASP. Each spread is one standard deviation over its ensemble of functionals, with the structures and densities held.", "The crystal was relaxed again in BEEF-vdW, without spin, as its ground state had no moments, and its volume grew by 0.9%."], "by_quantity": ["formation energy: BEEF-vdW, with its ensemble's spread"], "in_general": "The crystal, its elements and competing phases are relaxed in BEEF-vdW, a trained functional with an ensemble of variants (Wellendorff et al., 2012). Of our 124 nonmagnetic compounds, 65% had a measured enthalpy within one spread. BEEF-vdW's formation enthalpies were 0.18 eV per atom too shallow for insulators, 0.12 for carbides, nitrides and borides, and about right for intermetallics. The spread misses errors that all variants share, as in NiO. VASP gives the energies, their parts, forces and stresses, and ASE makes the ensemble's members from the parts. Our own scripts step the structures to their minima, take differences between phases, and work out the members' spread and shares."}, "notes": ["Energies in BEEF-vdW, by VASP. Each spread is one standard deviation over its ensemble of functionals, with the structures and densities held.", "It wasn't set against any competing phase."], "values": {"formation_energy_in_BEEF-vdW_in_eV_per_atom": -0.126, "spread_of_the_formation_energy_over_BEEF-vdW's_ensemble_in_eV_per_atom": 0.029}, "structure": {"origin_choice": 2, "cell": {"a": 7.597}, "sites": [["Zr", "8a", 0.125, 0.125, 0.125], ["Mo", "16d", 0.5, 0.5, 0.5]], "relaxed_in": "r²SCAN", "starting_structure": "a measured one from the Crystallography Open Database"}, "notes_on_the_results": {"notes": ["The crystal was relaxed again in BEEF-vdW, without spin, as its ground state had no moments, and its volume grew by 0.9%.", "Formation energy: −0.126 eV per atom, with a spread of 0.029, from hcp Zr (space group P6_3/mmc) and bcc Mo (space group Im-3m)."], "on_the_method": {"uncertainty_of_the_calculation": {"formation energy": "0.03 eV per atom"}}}, "run_times": {"this_calculation": ["VASP, BEEF-vdW single point, 2 runs (6 atoms): 15 s (4×4×4 k-mesh, light settings) and 47 s (432 k-points) on 16 vCPUs (AMD EPYC).", "The learned potential PET-OMat, finite-difference Hessian to precondition DFT's relaxation (6 atoms): 7 s on 4 vCPUs (AMD EPYC).", "VASP, BEEF-vdW relaxation (6 atoms, 6×6×6 k-mesh, 3 steps): 2.1 min on 16 vCPUs (AMD EPYC).", "VASP, BEEF-vdW single point with its error ensemble, 3 runs: from 14 s (1 atom, 19×19×19 k-mesh) to 47 s (6 atoms, 432 k-points) on 16 vCPUs (AMD EPYC), summing to 88 s.", "Together these used 75 vCPU-minutes."]}}